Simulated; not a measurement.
{"formula": "C6H8NNaO5", "space_group": "Ima2", "property": "electric field gradients and quadrupole couplings", "method": {"name": "r²SCAN+rVV10", "program": "dft", "known_error": "In our tests on 74 crystals, 83 quadrupole couplings of various elements lay typically 10% from the measured ones, and within 25% four times in five, though small ones can be far off."}, "notes": ["The gradients are for atoms at rest. Vzz is the tensor's principal value of largest size. A coupling is the size of eQVzz/h, for the isotope's tabulated quadrupole moment Q (Stone, IAEA, INDC(NDS)-0833, 2021). A site's number counts its element's sites in the structure's order.", "Our tests had no ²H, and no ¹⁴N in a molecule. Where water or a CH₃, NH₃ or NH₄ group turns, a measured coupling is an average, and can be far smaller.", "The remaining notes are on the crystal's structure and ground state.", "The gap in r²SCAN+rVV10 is typically 20 to 30% too narrow, by our tests."], "caution": "Some of these results are doubtful; see the notes after them.", "structure": {"cell": {"a": 6.689, "b": 19.485, "c": 6.42}, "sites": [["Na", "4b", 0.25, 0.2315, 0.0013], ["C", "4b", 0.25, 0.0059, 0.4549], ["C", "4b", 0.25, 0.0282, 0.6621], ["C", "4b", 0.25, 0.5188, 0.3272], ["C", "4b", 0.25, 0.5632, 0.9137], ["C", "4b", 0.25, 0.5879, 0.2858], ["C", "4b", 0.25, 0.6123, 0.0773], ["O", "4b", 0.25, 0.1179, 0.8919], ["O", "4b", 0.25, 0.1412, 0.5608], ["O", "4b", 0.25, 0.6777, 0.0378], ["O", "8c", 0.0035, 0.2362, 0.2553], ["N", "4b", 0.25, 0.0994, 0.7068], ["H", "4b", 0.25, 0.0438, 0.3315], ["H", "4b", 0.25, 0.4995, 0.4851], ["H", "4b", 0.25, 0.5821, 0.7548], ["H", "4b", 0.25, 0.6254, 0.4107], ["H", "8c", 0.0831, 0.708, 0.8434], ["H", "8c", 0.0866, 0.7303, 0.1911]], "relaxed_in": "r²SCAN+rVV10", "starting_structure": "a measured one from the Crystallography Open Database"}, "values": {"sites": {"Na": {"Vzz_1e21_V_per_m2": 0.8, "asymmetry": 0.04, "Vzz_axis": "at 24° to its shortest bond (to O)", "isotope": "23Na", "quadrupole_coupling_size_MHz": 2.02, "highest_NQR_line_MHz": 1.01}, "C1": {"Vzz_1e21_V_per_m2": 3.39, "asymmetry": 0.27}, "C2": {"Vzz_1e21_V_per_m2": 2.77, "asymmetry": 0.69}, "C3": {"Vzz_1e21_V_per_m2": 3.32, "asymmetry": 0.28}, "C4": {"Vzz_1e21_V_per_m2": 1.88, "asymmetry": 0.35}, "C5": {"Vzz_1e21_V_per_m2": 1.99, "asymmetry": 0.31}, "C6": {"Vzz_1e21_V_per_m2": 3.42, "asymmetry": 0.9}, "O1": {"Vzz_1e21_V_per_m2": -20.8, "asymmetry": 0.9, "isotope": "17O", "quadrupole_coupling_size_MHz": 12.9, "highest_NQR_line_MHz": 3.47}, "O2": {"Vzz_1e21_V_per_m2": -21.0, "asymmetry": 0.89, "isotope": "17O", "quadrupole_coupling_size_MHz": 13.0, "highest_NQR_line_MHz": 3.5}, "O3": {"Vzz_1e21_V_per_m2": 12.1, "asymmetry": 0.93, "isotope": "17O", "quadrupole_coupling_size_MHz": 7.48, "highest_NQR_line_MHz": 2.0}, "O4": {"Vzz_1e21_V_per_m2": -13.5, "asymmetry": 0.83, "isotope": "17O", "quadrupole_coupling_size_MHz": 8.34, "highest_NQR_line_MHz": 2.27}, "N": {"Vzz_1e21_V_per_m2": -2.5, "asymmetry": 0.57, "isotope": "14N", "quadrupole_coupling_size_MHz": 1.24, "highest_NQR_line_MHz": 1.1}, "H1": {"Vzz_1e21_V_per_m2": 2.85, "asymmetry": 0.04, "isotope": "2H", "quadrupole_coupling_size_MHz": 0.197, "highest_NQR_line_MHz": 0.15}, "H2": {"Vzz_1e21_V_per_m2": 2.92, "asymmetry": 0.04, "isotope": "2H", "quadrupole_coupling_size_MHz": 0.202, "highest_NQR_line_MHz": 0.153}, "H3": {"Vzz_1e21_V_per_m2": 2.92, "asymmetry": 0.08, "isotope": "2H", "quadrupole_coupling_size_MHz": 0.202, "highest_NQR_line_MHz": 0.155}, "H4": {"Vzz_1e21_V_per_m2": 2.87, "asymmetry": 0.09, "isotope": "2H", "quadrupole_coupling_size_MHz": 0.198, "highest_NQR_line_MHz": 0.153}, "H5": {"Vzz_1e21_V_per_m2": 3.48, "asymmetry": 0.13, "isotope": "2H", "quadrupole_coupling_size_MHz": 0.24, "highest_NQR_line_MHz": 0.188}, "H6": {"Vzz_1e21_V_per_m2": 3.46, "asymmetry": 0.14, "isotope": "2H", "quadrupole_coupling_size_MHz": 0.239, "highest_NQR_line_MHz": 0.188}}}, "ground_state": {"method": "r²SCAN+rVV10", "program": "dft", "energy_above_hull_meV_per_atom": 293, "magnetic_order": "none"}, "notes_on_the_results": {"notes": ["Among the atoms of Na, Vzz lies along 2 different directions.", "Where the asymmetry is near 1, Vzz's sign and axis say little."]}, "run_times": {"this_property": ["r²SCAN+rVV10 single point with electric field gradients (42 atoms, 120 k-points): 25 s on 16 vCPUs (AMD EPYC)."]}}